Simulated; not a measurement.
{"formula": "C16H17ClO", "space_group": "P-1", "property": "electric field gradients and quadrupole couplings", "method": {"name": "r²SCAN+rVV10", "program": "dft", "known_error": "In our tests on 74 crystals, 83 quadrupole couplings of various elements lay typically 10% from the measured ones, and within 25% four times in five, though small ones can be far off."}, "notes": ["The gradients are for atoms at rest. Vzz is the tensor's principal value of largest size. A coupling is the size of eQVzz/h, for the isotope's tabulated quadrupole moment Q (Stone, IAEA, INDC(NDS)-0833, 2021). A site's number counts its element's sites in the structure's order.", "Our tests had no ²H. Where water or a CH₃, NH₃ or NH₄ group turns, a measured coupling is an average, and can be far smaller.", "The remaining notes are on the crystal's structure and ground state.", "In a crystal of molecules, the gap in r²SCAN+rVV10 was typically 35 to 45% narrower than by G₀W₀ in our tests."], "caution": "Some of these results are doubtful; see the notes after them.", "values": {"sites": {"C1": {"Vzz_1e21_V_per_m2": -0.5, "asymmetry": 0.42}, "C2": {"Vzz_1e21_V_per_m2": -0.39, "asymmetry": 0.69}, "C3": {"Vzz_1e21_V_per_m2": 2.88, "asymmetry": 0.05}, "C4": {"Vzz_1e21_V_per_m2": 2.12, "asymmetry": 0.87}, "C5": {"Vzz_1e21_V_per_m2": 2.58, "asymmetry": 0.25}, "C6": {"Vzz_1e21_V_per_m2": 2.72, "asymmetry": 0.22}, "C7": {"Vzz_1e21_V_per_m2": 0.55, "asymmetry": 0.57}, "C8": {"Vzz_1e21_V_per_m2": 0.86, "asymmetry": 0.73}, "C9": {"Vzz_1e21_V_per_m2": -0.43, "asymmetry": 0.35}, "C10": {"Vzz_1e21_V_per_m2": -0.87, "asymmetry": 0.36}, "C11": {"Vzz_1e21_V_per_m2": 2.75, "asymmetry": 0.39}, "C12": {"Vzz_1e21_V_per_m2": -3.54, "asymmetry": 0.75}, "C13": {"Vzz_1e21_V_per_m2": 2.72, "asymmetry": 0.08}, "C14": {"Vzz_1e21_V_per_m2": -0.42, "asymmetry": 0.72}, "C15": {"Vzz_1e21_V_per_m2": 5.57, "asymmetry": 0.19}, "C16": {"Vzz_1e21_V_per_m2": 2.46, "asymmetry": 0.23}, "H1": {"Vzz_1e21_V_per_m2": 2.87, "asymmetry": 0.06, "isotope": "2H", "quadrupole_coupling_size_MHz": 0.198, "highest_NQR_line_MHz": 0.152}, "H2": {"Vzz_1e21_V_per_m2": 2.74, "asymmetry": 0.03, "isotope": "2H", "quadrupole_coupling_size_MHz": 0.189, "highest_NQR_line_MHz": 0.143}, "H3": {"Vzz_1e21_V_per_m2": 2.68, "asymmetry": 0.02, "isotope": "2H", "quadrupole_coupling_size_MHz": 0.185, "highest_NQR_line_MHz": 0.14}, "H4": {"Vzz_1e21_V_per_m2": 2.56, "asymmetry": 0.02, "isotope": "2H", "quadrupole_coupling_size_MHz": 0.177, "highest_NQR_line_MHz": 0.133}, "H5": {"Vzz_1e21_V_per_m2": 2.66, "asymmetry": 0.01, "isotope": "2H", "quadrupole_coupling_size_MHz": 0.184, "highest_NQR_line_MHz": 0.138}, "H6": {"Vzz_1e21_V_per_m2": 2.76, "asymmetry": 0.02, "isotope": "2H", "quadrupole_coupling_size_MHz": 0.191, "highest_NQR_line_MHz": 0.144}, "H7": {"Vzz_1e21_V_per_m2": 2.68, "asymmetry": 0.03, "isotope": "2H", "quadrupole_coupling_size_MHz": 0.185, "highest_NQR_line_MHz": 0.14}, "H8": {"Vzz_1e21_V_per_m2": 2.67, "asymmetry": 0.03, "isotope": "2H", "quadrupole_coupling_size_MHz": 0.185, "highest_NQR_line_MHz": 0.14}, "H9": {"Vzz_1e21_V_per_m2": 2.88, "asymmetry": 0.06, "isotope": "2H", "quadrupole_coupling_size_MHz": 0.199, "highest_NQR_line_MHz": 0.152}, "H10": {"Vzz_1e21_V_per_m2": 2.91, "asymmetry": 0.07, "isotope": "2H", "quadrupole_coupling_size_MHz": 0.201, "highest_NQR_line_MHz": 0.155}, "H11": {"Vzz_1e21_V_per_m2": 2.62, "asymmetry": 0.01, "isotope": "2H", "quadrupole_coupling_size_MHz": 0.181, "highest_NQR_line_MHz": 0.136}, "H12": {"Vzz_1e21_V_per_m2": 2.71, "asymmetry": 0.01, "isotope": "2H", "quadrupole_coupling_size_MHz": 0.187, "highest_NQR_line_MHz": 0.141}, "H13": {"Vzz_1e21_V_per_m2": 2.68, "asymmetry": 0.02, "isotope": "2H", "quadrupole_coupling_size_MHz": 0.185, "highest_NQR_line_MHz": 0.14}, "H14": {"Vzz_1e21_V_per_m2": 2.74, "asymmetry": 0.02, "isotope": "2H", "quadrupole_coupling_size_MHz": 0.189, "highest_NQR_line_MHz": 0.143}, "H15": {"Vzz_1e21_V_per_m2": 2.91, "asymmetry": 0.07, "isotope": "2H", "quadrupole_coupling_size_MHz": 0.201, "highest_NQR_line_MHz": 0.155}, "H16": {"Vzz_1e21_V_per_m2": 2.9, "asymmetry": 0.07, "isotope": "2H", "quadrupole_coupling_size_MHz": 0.201, "highest_NQR_line_MHz": 0.154}, "H17": {"Vzz_1e21_V_per_m2": 2.68, "asymmetry": 0.03, "isotope": "2H", "quadrupole_coupling_size_MHz": 0.185, "highest_NQR_line_MHz": 0.14}, "O": {"Vzz_1e21_V_per_m2": -18.5, "asymmetry": 0.34, "isotope": "17O", "quadrupole_coupling_size_MHz": 11.4, "highest_NQR_line_MHz": 3.35}, "Cl": {"Vzz_1e21_V_per_m2": 34.6, "asymmetry": 0.1, "Vzz_axis": "towards a neighbouring C", "isotope": "35Cl", "quadrupole_coupling_size_MHz": 68.4, "highest_NQR_line_MHz": 34.2}}}, "structure": {"cell": {"a": 5.174, "b": 9.329, "c": 12.633, "alpha": 92.87, "beta": 93.46, "gamma": 92.83}, "sites": [["C", "2i", -0.006, 0.1463, 0.1547], ["C", "2i", 0.0275, 0.8187, 0.6464], ["C", "2i", 0.0592, 0.2884, 0.6524], ["C", "2i", 0.0582, 0.2724, 0.4528], ["C", "2i", 0.0539, 0.7385, 0.2535], ["C", "2i", 0.0569, 0.7619, 0.4469], ["C", "2i", 0.1316, 0.2099, 0.2579], ["C", "2i", 0.1456, 0.1802, 0.0585], ["C", "2i", 0.1941, 0.3728, 0.2519], ["C", "2i", 0.1906, 0.3438, 0.0512], ["C", "2i", 0.2287, 0.385, 0.4494], ["C", "2i", 0.2885, 0.8184, 0.2573], ["C", "2i", 0.291, 0.8442, 0.447], ["C", "2i", 0.3477, 0.4318, 0.3516], ["C", "2i", 0.3319, 0.4027, 0.1526], ["C", "2i", 0.4071, 0.8725, 0.3534], ["H", "2i", 0.0396, 0.3029, 0.8216], ["H", "2i", 0.0385, 0.9699, 0.8402], ["H", "2i", 0.0208, 0.9328, 0.6297], ["H", "2i", 0.0068, 0.4236, 0.2443], ["H", "2i", 0.0004, 0.3908, 0.0443], ["H", "2i", 0.042, 0.1351, 0.9856], ["H", "2i", 0.198, 0.8089, 0.8545], ["H", "2i", 0.232, 0.8012, 0.6686], ["H", "2i", 0.2424, 0.3503, 0.6576], ["H", "2i", 0.2795, 0.4508, 0.5213], ["H", "2i", 0.3177, 0.1586, 0.2694], ["H", "2i", 0.3329, 0.1303, 0.0646], ["H", "2i", 0.3015, 0.3725, 0.984], ["H", "2i", 0.3641, 0.5492, 0.353], ["H", "2i", 0.3902, 0.884, 0.5214], ["H", "2i", 0.4089, 0.067, 0.6452], ["H", "2i", 0.4519, 0.6021, 0.6503], ["O", "2i", 0.4533, 0.5364, 0.8441], ["Cl", "2i", 0.4375, 0.8495, 0.1404]], "relaxed_in": "r²SCAN+rVV10", "starting_structure": "a measured one from the Crystallography Open Database"}, "ground_state": {"method": "r²SCAN+rVV10", "program": "dft", "energy_above_hull_meV_per_atom": 146, "magnetic_order": "none"}, "notes_on_the_results": {"notes": ["By Löwdin's projections, Cl's p orbital along the axis of Vzz holds 1.28 electrons, and the two across it 1.94 each on average. These counts move charge from anions to cations, so they compare only between sites with like neighbours, and to about 0.03 electron. In our tests such counts followed large changes of a gradient, but not always those of about 10%.", "Where the asymmetry is near 1, Vzz's sign and axis say little.", "The remaining notes are on the crystal's structure and ground state.", "Its volume ends 9% smaller than in the measured structure from which it began. The calculation leaves out thermal and zero-point expansion."]}, "run_times": {"this_property": ["r²SCAN+rVV10 single point with electric field gradients (70 atoms, 72 k-points): 25 s on 16 vCPUs (AMD EPYC).", "r²SCAN+rVV10 single point (70 atoms, 72 k-points): 37 s on 16 vCPUs (AMD EPYC).", "Together these used 17 vCPU-minutes."]}}